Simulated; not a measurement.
{"title": "HF splitting its H–F bond, from starts over Ru and O, on Ru(0001), with a quarter layer of O in hcp hollows (2×2)", "sort": "an etchant's dissociation", "process": "chemical etching, by neutral molecules or atoms in a vacuum, with no ions, light or solvent", "equation": "the surface + HF(g) → F (on 1 Ru) + H (on 1 O)", "notation": "A star marks an atom that is bound to the rest of the solid, a dot a dangling bond, and (g) one molecule or atom in the gas.", "surface": "Ru(0001), with a quarter layer of O in hcp hollows (2×2).", "molecules": ["HF, hydrogen fluoride"], "series": [{"series": "A molecule parts over two of the surface's atoms (the proton's relay: none; the surface: Ru(0001), with a quarter layer of O in hcp hollows (2×2); the atoms to which its halves are drawn: Ru and O)", "what_changes": "the etchant", "here": "HF"}, {"series": "A molecule parts over two of the surface's atoms (the etchant: HF; the proton's relay: none; the atoms to which its halves are drawn: a cation and O)", "what_changes": "the surface and its site", "here": "Ru(0001), with a quarter layer of O in hcp hollows (2×2); Ru and O"}], "method": {"slab": "The slab was cut from the bulk crystal, with 4 atomic layers. The lowest 2 are held at the bulk's places. For this record DFT relaxed all but the 32 held atoms of the slab's 68 (Ru₆₄O₄), in a periodic cell of 10.79 by 10.79 Å at 120° (1.01 nm²) that is 22.5 Å high.", "dft": "Plane-wave PAW DFT, with a cutoff of 570 eV (around which the plane waves fade out), a 3×3 mesh of k-points shifted from Γ by 0.5 and 0.5 of a step, Gaussian smearing of 0.2 eV and a dipole correction. Each gas is one molecule in a box, at the same cutoff. Structures were converged on r²SCAN+rVV10's own forces, to 0.03 eV/Å unless a doubt says otherwise, by our optimiser, in which a learned potential only chooses the next point. Each energy is then a single point with a search for lower electronic states, magnetic ones included. The values in rev-vdW-DF2 and RPBE are such single points on r²SCAN+rVV10's structures, and not those methods' own minima or saddles. RPBE has no dispersion term, so can put a state that dispersion binds, as it does a large adsorbed molecule, far too high.", "search": "Paths were searched with the potential PET-MAD (PET-MAD-S 1.6, learned from r²SCAN without spin), with D3(BJ) added. From 4 choices of reacting atoms it relaxed 101 poses with the bonds half made, tried to climb from 7 of them to saddles, and drove the bonds from 10 other starts, and found 16 paths, repeats included. The choices were of these sorts: over two bonded atoms; over two atoms that aren't bonded. 4 of the lowest paths were then tried in DFT. The record gives one that runs downhill from the gas if there is one, and otherwise the lowest, preferring those without side reactions. Each saddle has a negative curvature in DFT, and was followed down on both sides. A lower path, or another reaction altogether, may exist. Any barrier between the gas and the path's start wasn't searched for in DFT. Beside those counts, a second search from 27 new starts, with another learned potential, offered DFT one further path.", "zero_point_terms": "They are harmonic, from the vibrations of 7 atoms at and around the reacting bonds, with all the others held.", "warnings": "The optimiser's points go through the program's interface for dynamics, which can warn of a trajectory's energy whenever the search jumps to an unrelated structure. A real change of electronic state at a given structure shows against its single point, and is then listed as a doubt."}, "known_errors": ["This sort of step hasn't been checked against measurements. Where 17 saddles from the same search were set against experiments, mostly for small molecules on silicon and metals, r²SCAN+rVV10's energy from the gas was off by 0.38 eV on average (70% of their mean size), and too low in 16. In a related check of 14 measured bonds of H, O, Cl and I atoms to metals, r²SCAN+rVV10 overbound by a mean 12% (28% in the four with a halogen), where RPBE erred by 5%.", "In a random 44 steps with a whole barrier, a harder search from another seed moved that by a mean 0.04 eV (3%), and lowered no highest saddle by over 0.05 eV, but in two it found only a barrier 0.3 or 0.5 eV (5 or 48%) higher. Of eight with a partial or stray path, it lowered one by 1.05 eV (75% of those barriers' mean). Of 11 with no barrier, it gave a saddle in one. ", "Energies are electronic ones, extrapolated to no smearing, with no zero-point, thermal or entropy terms and no spin–orbit coupling. They hold for this slab and coverage, and the slab's size wasn't varied for this case."], "reacting_bonds": {"mechanism_searched": "The molecule's F is drawn towards Ru, but may end elsewhere. Its H is drawn towards O, but may end elsewhere.", "site_and_mechanism": "over two atoms that aren't bonded", "bonds_to_break": ["F69–H70"], "pairs_that_the_search_drew_together": ["Ru54–F69", "O67–H70"]}, "outcome": "One saddle was found on the path.", "values": [{"quantity": "barrier", "definition": "The energy of the saddle less that of the path's start.", "eV": {"r²SCAN+rVV10": 0.22, "rev-vdW-DF2": 0.22, "RPBE": 0.3}, "agreement": "The slab's 2 methods with dispersion span 0.00 eV, or 0% of r²SCAN+rVV10's value.", "zero_point_term_to_add_eV": {"r²SCAN+rVV10": -0.1}}, {"quantity": "saddle's energy from the gas", "definition": "The energy of the saddle less that of the reactants apart. It's negative where the saddle lies below the gas's level.", "eV": {"r²SCAN+rVV10": -0.33, "rev-vdW-DF2": -0.17, "RPBE": 0.28}, "agreement": "The slab's 2 methods with dispersion agree on the sign, and span 0.16 eV, or 48% of r²SCAN+rVV10's value. RPBE, without dispersion, has the opposite sign to r²SCAN+rVV10.", "zero_point_term_to_add_eV": {"r²SCAN+rVV10": -0.04}}, {"quantity": "reverse barrier", "definition": "The energy of the saddle less that of the path's end.", "eV": {"r²SCAN+rVV10": 0.12, "rev-vdW-DF2": 0.14, "RPBE": 0.18}, "agreement": "The slab's 2 methods with dispersion span 0.02 eV, or 17% of r²SCAN+rVV10's value.", "zero_point_term_to_add_eV": {"r²SCAN+rVV10": -0.11}}, {"quantity": "adsorption energy", "definition": "The energy of the path's start less that of the reactants apart. It's negative where the gas binds, before it reacts. Only places near the reacting sites were searched.", "eV": {"r²SCAN+rVV10": -0.55, "rev-vdW-DF2": -0.39, "RPBE": -0.03}, "agreement": "The slab's 2 methods with dispersion agree on the sign, and span 0.16 eV, or 29% of r²SCAN+rVV10's value.", "zero_point_term_to_add_eV": {"r²SCAN+rVV10": 0.06}}, {"quantity": "reaction energy", "definition": "The energy of the path's end less that of the reactants apart. It's negative where the step releases energy. The product is the minimum in which this path ends, and may not be the lowest.", "eV": {"r²SCAN+rVV10": -0.45, "rev-vdW-DF2": -0.31, "RPBE": 0.09}, "agreement": "The slab's 2 methods with dispersion agree on the sign, and span 0.14 eV, or 31% of r²SCAN+rVV10's value. RPBE, without dispersion, has the opposite sign to r²SCAN+rVV10.", "zero_point_term_to_add_eV": {"r²SCAN+rVV10": 0.07}}], "rate_constants": {"about": "log₁₀ of rates in s⁻¹ over one saddle at one site, by harmonic transition-state theory. Each takes its method's energies, and r²SCAN+rVV10's quantum vibrations of the atoms that the zero-point terms cover, with those under 50 cm⁻¹ raised to that. The spread is that of the methods with dispersion. It isn't the whole error, since tunnelling, other paths, anharmonic motion and the other atoms' entropy are left out. None is given where a barrier is too low for the theory, or from a molecule that the method binds by under 3kT. They haven't been checked against measurements, and aren't rates of growth or etching.", "tables": [{"of": "From the gas over the saddle. It's for a free site and an ideal gas at 1 Torr, and holds while adsorbed molecules mostly desorb again. None is given where they would mostly fill the site.", "rates": [{"celsius": 600, "log10_per_second": {"r²SCAN+rVV10": null, "rev-vdW-DF2": 4.3, "RPBE": 1.7}}]}, {"of": "From the path's start over the saddle. The molecule can desorb instead, so this doesn't rank gases by how readily they react.", "rates": [{"celsius": 25, "log10_per_second": {"r²SCAN+rVV10": 10.5, "rev-vdW-DF2": 10.5, "RPBE": null}, "spread_in_decades": 0.0}, {"celsius": 250, "log10_per_second": {"r²SCAN+rVV10": 11.4, "rev-vdW-DF2": 11.4, "RPBE": null}, "spread_in_decades": 0.0}, {"celsius": 600, "log10_per_second": {"r²SCAN+rVV10": 11.8, "rev-vdW-DF2": 11.9, "RPBE": null}, "spread_in_decades": 0.1}]}]}, "states": {"about": "All of these are r²SCAN+rVV10's, unless a key names another method. An atom's number is its place in the cell, and a bonded neighbour is any atom within about 1.3 times the sum of the covalent radii, which at a saddle can be a mere contact. Energies count from the surface before the step, with any arriving gas far away. An imaginary wavenumber is from DFT's curvature along a direction that the optimiser's model gave, so its size is a lower limit. Stiff vibrations are the harmonic ones above 1300 cm⁻¹, of the atoms around the reacting bonds alone. Where a molecule has no bound empty level, its LUMO is a state of its box. A d band's centre is taken from 10 eV below the Fermi level to 5 eV above. The dipole is the whole cell's, and is positive where its positive end is on top.", "in_order": [{"state": "the surface before the step", "is": "a minimum", "bonded_neighbours_Å": {"Ru54": "9 Ru at 2.55 to 2.70", "O67": "Ru53 2.00, Ru58 2.00, Ru57 2.00"}, "bader_charges_e": {"Ru54": -0.01, "O67": -0.93}, "work_function_eV": 5.29, "d_band_centres_from_the_fermi_level_eV": {"Ru54": -1.7}, "dipole_e_Å": -0.09}, {"state": "the arriving gas", "is": "a molecule of HF", "lengths_Å": {"F69–H70": 0.92}, "stiff_vibrations_per_cm": [4095], "bonded_neighbours_Å": {"F69": "H70 0.92", "H70": "F69 0.92"}, "bader_charges_e": {"F69": -0.72, "H70": 0.72}, "homo_lumo_gap_eV": {"r²SCAN+rVV10": 9.73}}, {"state": "the path's start", "is": "a minimum", "energy_eV": -0.55, "lengths_Å": {"F69–H70": 0.95, "Ru54–F69": 2.41, "O67–H70": 1.8}, "stiff_vibrations_per_cm": [3431], "bonded_neighbours_Å": {"Ru54": "9 Ru at 2.57 to 2.72", "O67": "Ru58 2.02, Ru53 2.02, Ru57 2.07", "F69": "H70 0.95", "H70": "F69 0.95"}, "bader_charges_e": {"Ru54": 0.1, "O67": -1.0, "F69": -0.75, "H70": 0.74, "sum over the atoms from the gas": -0.01}, "work_function_eV": 5.22, "dipole_e_Å": -0.05}, {"state": "the saddle", "is": "a saddle", "energy_eV": -0.33, "lengths_Å": {"F69–H70": 1.24, "Ru54–F69": 2.14, "O67–H70": 1.16}, "imaginary_wavenumber_per_cm": 691, "stiff_vibrations_per_cm": [1448], "bonded_neighbours_Å": {"Ru54": "F69 2.14, 9 Ru at 2.57 to 2.74", "O67": "H70 1.16, Ru58 2.07, Ru53 2.07, Ru57 2.26", "F69": "H70 1.24, Ru54 2.14", "H70": "O67 1.16, F69 1.24"}, "bader_charges_e": {"Ru54": 0.21, "O67": -1.09, "F69": -0.7, "H70": 0.67, "sum over the atoms from the gas": -0.03}, "work_function_eV": 5.44, "dipole_e_Å": -0.17}, {"state": "the path's end", "is": "a minimum", "energy_eV": -0.45, "lengths_Å": {"F69–H70": 1.74, "Ru54–F69": 1.98, "O67–H70": 0.99}, "stiff_vibrations_per_cm": [3299], "bonded_neighbours_Å": {"Ru54": "F69 1.98, 9 Ru at 2.56 to 2.73", "O67": "H70 0.99, Ru58 2.10, Ru53 2.10", "F69": "Ru54 1.98", "H70": "O67 0.99"}, "bader_charges_e": {"Ru54": 0.31, "O67": -1.11, "F69": -0.67, "H70": 0.64, "sum over the atoms from the gas": -0.03}, "work_function_eV": 5.46, "dipole_e_Å": -0.18, "other_bonds_since_the_reactants": "Ru57–O67 parted"}]}, "structures": {"about": "Positions in Å of the reacting groups and the atoms that hold them, with the vacuum along +z. The minima and saddles are r²SCAN+rVV10's. The slab is periodic in its plane, so two bonded atoms may be printed a cell apart.", "the path's start": "Ru53 3.96 0.72 12.35; Ru54 2.71 3.11 12.30; Ru57 6.80 0.75 12.39; Ru58 5.40 3.22 12.35; O67 5.32 1.60 13.56; F69 3.19 2.83 14.64; H70 4.01 2.36 14.54", "the saddle": "Ru53 3.96 0.71 12.33; Ru54 2.73 3.09 12.31; Ru57 6.78 0.76 12.38; Ru58 5.41 3.22 12.33; O67 5.18 1.68 13.69; F69 3.23 2.81 14.38; H70 4.30 2.19 14.23", "the path's end": "Ru53 4.01 0.77 12.35; Ru54 2.70 3.11 12.29; Ru57 6.78 0.76 12.32; Ru58 5.39 3.15 12.35; O67 4.99 1.79 13.89; F69 2.77 3.07 14.27; H70 4.27 2.21 14.42"}, "run_times": ["search for the step's paths with the learned potential PET-MAD and D3(BJ) (70 atoms): 667 s on 16 vCPUs (AMD EPYC).", "starts for a second search with the learned potential PET-MAD and D3(BJ) (70 atoms): 235 s on 8 vCPUs (AMD EPYC).", "searches for saddles and their ends with a learned potential, and not DFT (70 atoms): 13 s on one shared H100.", "single points on a second search's paths with the learned potential PET-MAD and D3(BJ) (70 atoms): 31 s on 4 vCPUs (AMD EPYC).", "r²SCAN+rVV10 relaxation, with the learned potential PET-MAD choosing the steps, 4 runs (68 to 70 atoms): 96 to 204 s each on 16 vCPUs (AMD EPYC, Intel Xeon).", "r²SCAN+rVV10 single point, with a search for lower electronic states, 7 runs (68 to 70 atoms): 762 to 1,845 s each on 16 vCPUs (AMD EPYC, Intel Xeon).", "r²SCAN+rVV10 relaxation of a molecule in the DFT code, with the learned potential PET-MAD choosing the steps (2 atoms): 11 s on 8 vCPUs (AMD EPYC).", "r²SCAN+rVV10 single point of a molecule in the DFT code, with a search for lower electronic states (2 atoms): 17 s on 8 vCPUs (AMD EPYC).", "r²SCAN+rVV10 search for saddles and their ends in the DFT code, with the learned potential PET-MAD choosing the steps (70 atoms): 1,741 s on 16 vCPUs (AMD EPYC).", "rev-vdW-DF2 single point of a molecule in the DFT code, with a search for lower electronic states (2 atoms): 9 s on 8 vCPUs (AMD EPYC).", "RPBE single point of a molecule in the DFT code, with a search for lower electronic states (2 atoms): 6 s on 8 vCPUs (AMD EPYC).", "rev-vdW-DF2 single point, with a search for lower electronic states (68 atoms): 254 s on 16 vCPUs (AMD EPYC).", "RPBE single point, with a search for lower electronic states (68 atoms): 338 s on 16 vCPUs (Intel Xeon).", "rev-vdW-DF2 single points on 3 structures in the DFT code, with a search for lower electronic states (70 atoms): 1,123 s on 16 vCPUs (Intel Xeon).", "RPBE single points on 3 structures in the DFT code, with a search for lower electronic states (70 atoms): 779 s on 16 vCPUs (AMD EPYC).", "r²SCAN+rVV10 force constants by finite differences in the DFT code, 4 runs (68 to 70 atoms): 799 to 1,890 s each on 16 vCPUs (AMD EPYC, Intel Xeon).", "r²SCAN+rVV10 force constants by finite differences in the DFT code (2 atoms): 25 s on 8 vCPUs (AMD EPYC)."]}